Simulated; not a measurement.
{"formula": "CsLiFe2I8", "space_group": "P-3", "property": "relaxed structure and formation energy", "method": {"name": "r²SCAN+U+rVV10 (U = 2.5 eV on Fe)", "program": "dft", "known_error": "On oxides and halides with a U in our tests, it missed measured formation enthalpies by 0.03 eV per atom and volumes by 2% on average. Its competing phases and elements may have used any of our builds. Put on one zero, their energies agreed within 0.13 meV per atom in nine of ten, but about one magnetic run in fifty ended in another state."}, "notes": ["A learned potential took the relaxation's first steps, and DFT finished it. No distortion of lower symmetry was looked for, except any that an order of spins or orbitals brings, so the crystal may be unstable against one.", "The values with spin–orbit coupling rest on a further run, with no atom moved and the spins started along c. All the others leave it out.", "The hull is built from a list of measured and predicted phases of these elements, in the same method. Most of those were relaxed by a learned potential and then loosely by DFT, which in a few left the potential's cell as it was.", "The energies of the metals with a U, and of O₂, F₂ and Cl₂, each have a shift that is fitted to measured formation enthalpies.", "A label such as I1 counts that element's sites, in the structure's order.", "The formation energy is relative to bcc Cs, bcc Li, Fe's fitted energy and solid I₂.", "Our list of phases has no other structure of this formula, so none was compared.", "Its gap is called direct or indirect in the zone of the magnetic cell, which is twice as large as the crystal's primitive cell and folds its bands.", "In our tests on five chlorides and bromides, the gap in r²SCAN with a U was up to 1.5 eV too narrow.", "With spin–orbit coupling a gap in r²SCAN+U+rVV10 is usually too narrow, so it needn't be nearer the real one than the gap without.", "r²SCAN+U+rVV10 can choose the wrong magnetic order, or give one to a crystal that really has none."], "caution": "Some of these results are doubtful; see the notes after them.", "values": {"formation_energy_eV_per_atom": -0.72, "energy_above_hull_meV_per_atom": 42, "band_gap_eV": 1.51, "gap_is_direct": false, "least_direct_gap_eV": 1.55, "density_g_per_cm3": 4.53, "volume_Å3_per_atom": 38.71, "magnetic_order": "antiferromagnetic", "kind_of_order_is_decided_in_this_method": true, "net_moment_μB_per_formula_unit": 0.0, "formation_energy_with_spin_orbit_eV_per_atom": -0.71, "band_gap_with_spin_orbit_eV": 1.35, "dimensions_of_bonding": 3, "is_polar": false, "nearest_neighbours_Å": {"Fe–I": 2.55, "Li–I": 2.97, "Cs–I": 4.14}, "neighbours": {"Cs": "12 I (6 at 4.14 and 6 at 4.17 Å) [CsI₁₂ cuboctahedron]", "Li": "6 I at 2.97 Å [LiI₆ octahedron]", "Fe": "4 I (1 at 2.55 and 3 at 2.56 Å) [FeI₄ tetrahedron]", "I1": "1 Fe at 2.55 Å and 3 Cs at 4.17 Å", "I2": "1 Fe at 2.56 Å, 1 Li at 2.97 Å and 1 Cs at 4.14 Å"}, "lowest_mixture_of_other_formulas": [{"formula": "FeI2", "space_group": "C2/m", "share_of_atoms": 0.5, "formation_energy_eV_per_atom": -0.431, "structure_is_from": "the Materials Project"}, {"formula": "CsI3", "space_group": "Pnma", "share_of_atoms": 0.333, "formation_energy_eV_per_atom": -0.954, "structure_is_from": "the Materials Project"}, {"formula": "LiI", "space_group": "Fm-3m", "share_of_atoms": 0.167, "formation_energy_eV_per_atom": -1.365, "structure_is_from": "the Materials Project"}], "energy_above_that_mixture_meV_per_atom": 42}, "structure": {"cell": {"a": 7.228, "c": 10.267}, "sites": [["Cs", "1a", 0, 0, 0], ["Li", "1b", 0, 0, 0.5], ["Fe", "2d", "1/3", "2/3", 0.2529], ["I", "2d", "1/3", "2/3", 0.0043], ["I", "6g", -0.0048, 0.3288, 0.3286]], "relaxed_in": "r²SCAN+U+rVV10 (U = 2.5 eV on Fe)", "before_relaxation": {"source": "a calculated one from the Alexandria database", "space_group": "P-3", "cell": {"a": 7.44, "c": 10.645}, "sites": [["Cs", "1a", 0, 0, 0], ["Li", "1b", 0, 0, 0.5], ["Fe", "2d", "1/3", "2/3", 0.2553], ["I", "2d", "1/3", "2/3", 0.0151], ["I", "6g", 0.0119, 0.3331, 0.3302]]}}, "notes_on_the_results": {"notes": ["Through its 6 I, Li shares corners with 6 Fe. Through its 4 I, Fe shares corners with 3 Li. That count leaves out Cs.", "Occupations of the d shells' natural orbitals, out of 1 for each spin, with U = 2.5 eV on Fe: Fe, majority 1.00 × 5 and minority 0.32, 0.31 × 2, 0.11 × 2.", "Its band edges weren't searched for again with spin–orbit coupling, so its gap with that may be too wide."]}, "run_times": {"relaxation_and_ground_state": ["The learned potential PET-OMat, first guess at the structure, which DFT may not use (12 atoms): 7 s on 4 vCPUs (AMD EPYC).", "r²SCAN+U+rVV10 single point, 5 runs (12 atoms, spin-polarised): from 18 s to 25 s (both of those: 24 k-points, light settings) on 4 vCPUs (Intel Xeon), summing to 1.9 min.", "r²SCAN+U+rVV10 single point, 6 runs (24 atoms, 12 k-points, spin-polarised, light settings): 17 to 37 s each on 16 vCPUs (Intel Xeon), summing to 2.6 min.", "r²SCAN+U+rVV10 relaxation, 4 runs (spin-polarised): from 20 s (12 atoms, 81 k-points, 2 steps) to 2.8 min (24 atoms, 72 k-points, 4 steps) on 16 vCPUs (Intel Xeon), summing to 4.5 min.", "r²SCAN+U+rVV10 single point (12 atoms, 24 k-points, light settings): 48 s on 4 vCPUs (Intel Xeon).", "r²SCAN+U+rVV10 single point with band energies, 3 runs (24 atoms, spin-polarised): from 28 s (8 k-points, bands at 11 k-points) to 4.5 min (72 k-points, bands at 77 k-points) on 16 vCPUs (Intel Xeon), summing to 8.7 min.", "r²SCAN+U+rVV10+SOC single point with band energies (24 atoms, 8 k-points, bands at 11 k-points): 2.4 min on 16 vCPUs (Intel Xeon).", "Together these used 5.0 vCPU-hours."]}}